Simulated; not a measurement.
{"formula": "CuBO2", "space_group": "I-42d", "property": "refractive index and optical absorption", "method": {"name": "r²SCAN by independent particles, moved to HSE06's gap, without excitons, local fields, phonons or spin–orbit coupling", "program": "dft", "known_error": "In our tests on 54 crystals with direct gaps over 1.2 eV, it missed the refractive index measured below the gap by 3% on average, while Abbe numbers were about a quarter too high, and absorption near the edge was often only half the measured."}, "notes": ["The onsets share the error of HSE06's gap. In our tests on 80 compounds of Cu or Ag, HSE06 missed the measured gap by 0.35 eV on average, and was usually too narrow.", "The remaining notes are on the crystal's structure and ground state.", "r²SCAN binds monovalent Cu in oxides too weakly against divalent Cu and the metal, by about 0.1 eV for each Cu atom in our test against measurement. So it makes Cu₂O unstable against CuO and Cu, though the real one is stable.", "r²SCAN puts Cu's and Ag's filled d levels too high, so such a compound's gap is typically 0.8 to 1.5 eV too narrow, and can close."], "caution": "Some of these results are doubtful; see the notes after them.", "values": {"refractive_index_at_long_wavelengths": 1.94, "electronic_permittivity": 3.78, "refractive_index_at_589_nm": 1.98, "refractive_index_at_589_nm_by_polarisation": {"across c": 1.97, "along c": 1.99}, "birefringence_at_long_wavelengths": 0.02, "birefringence_at_589_nm": 0.019, "abbe_number": 37, "onset_of_direct_absorption_at_1_per_μm_eV": 3.47, "onset_above_band_gap_eV": 0.56, "onset_of_direct_absorption_at_10_per_μm_eV": 5.55, "direct_absorption_at_589_nm_per_μm": 0, "efficiency_of_an_ideal_solar_cell_0.5_μm_thick_by_direct_absorption_percent": 1.6}, "structure": {"cell": {"a": 4.326, "c": 6.856}, "sites": [["Cu", "4a", 0, 0, 0], ["B", "4b", 0, 0, 0.5], ["O", "8d", 0.3695, 0.25, 0.125]], "relaxed_in": "r²SCAN", "starting_structure": "a guess, made by putting other elements into a known structure and scaling its cell"}, "ground_state": {"method": "r²SCAN", "program": "dft", "energy_above_hull_meV_per_atom": 232, "magnetic_order": "none"}, "notes_on_the_results": {"notes": ["Every transition is moved up by 1.82 eV, which makes the least direct gap 3.10 eV, as in HSE06. The band gap in HSE06 is 2.90 eV, and without phonons nothing is absorbed between the two.", "The transition across r²SCAN's least direct gap, at Γ, is weak: its Kane energy 2|p|²/m is 0.02 eV, as a mean over polarisations (0.00 across c and 0.06 along c). No transition at that point up to 3.0 eV higher has a mean Kane energy of 1 eV.", "Direct absorption that is under 1 per μm, but can still matter in a thick piece, begins at the least direct gap of 3.10 eV.", "Some polarisation reaches 1 per μm at 3.36 eV, and at 3.95 eV all of them do, a spread of 0.59 eV. By axis, it is first reached at 3.36 eV across c and 3.95 eV along c.", "Up to 10 eV, the mean ε₂, smoothed, has peaks of 2.1 at 7.4 eV and 3.8 at 9.3 eV.", "Sunlight (AM1.5G) offers 2.4 mA/cm² above the band gap of 2.90 eV, of which a film 500 nm thick on a mirror, with no reflection at its front, absorbs 0.7. With only the radiative loss of a perfect absorber with that gap, a film's efficiency would be 1.6%. That is as uncertain as the absorption near the edge.", "The shift exceeds the gap that it corrects, so the strength of the absorption near the edge is uncertain."]}, "run_times": {"this_property": ["HSE06 single point with band energies (8 atoms, 245 k-points, bands at 1 k-point): 18 min on 16 vCPUs (AMD EPYC).", "r²SCAN single point with independent-particle optics, 2 runs (8 atoms, 245 k-points): 5 s (1 k-point for the optics, 11 empty bands) and 41 s (18 empty bands) on 4 vCPUs (AMD EPYC).", "Together these used 4.7 vCPU-hours."]}}